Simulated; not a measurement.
{"formula": "Zn(H2PO4)2·2H2O", "space_group": "P2_1/c", "property": "relaxed structure and formation energy", "method": {"name": "r²SCAN+rVV10", "program": "dft", "known_error": "On layered crystals in our tests, it missed measured formation enthalpies by 0.08 eV per atom and volumes by 1.9% on average. Its competing phases and elements may have used any of our builds. Put on one zero, their energies agreed within 0.13 meV per atom in nine of ten, but about one magnetic run in fifty ended in another state."}, "notes": ["A learned potential took the relaxation's first steps, and DFT finished it. No distortion of lower symmetry was looked for, except any that an order of spins or orbitals brings, so the crystal may be unstable against one.", "The hull is built from a list of measured and predicted phases of these elements, in the same method. Most of those were relaxed by a learned potential and then loosely by DFT, which in a few left the potential's cell as it was.", "The formation energy leaves out zero-point energy, which matters with so much hydrogen.", "A label such as H1 counts that element's sites, in the structure's order.", "The formation energy is relative to hcp Zn, H₂ molecules, black P (measured enthalpies usually start from red P or else from white P, which lies higher) and O₂ molecules.", "The gap in r²SCAN+rVV10 is typically 20 to 30% too narrow, by our tests."], "caution": "Some of these results are doubtful; see the notes after them.", "values": {"formation_energy_eV_per_atom": -1.606, "energy_above_hull_meV_per_atom": 0, "cohesive_energy_eV_per_atom": 4.27, "band_gap_eV": 5.63, "gap_is_direct": false, "least_direct_gap_eV": 5.65, "density_g_per_cm3": 2.68, "volume_Å3_per_atom": 8.72, "magnetic_order": "none", "dimensions_of_bonding": 2, "is_polar": false, "nearest_neighbours_Å": {"H–O": 0.99, "P–O": 1.51, "Zn–O": 2.09}, "neighbours": {"Zn": "6 O (4 at 2.09 and 2 at 2.13 Å) [ZnO₆ octahedron]", "H1, H2, H3 and H4": "1 O at 0.99 to 1.01 Å, facing 1 O at 1.55 to 1.68 Å (O–H···O 161 to 172°)", "P": "4 O at 1.51 to 1.58 Å", "O1 and O2": "1 P at 1.51 to 1.52 Å and 1 Zn at 2.09 to 2.13 Å (P–O–Zn 129 to 141°)", "O3 and O4": "1 H at 1.00 to 1.01 Å and 1 P at 1.56 to 1.58 Å", "O5": "2 H at 0.99 and 1.00 Å (103° apart) and 1 Zn at 2.09 Å"}, "lowest_mixture_of_other_formulas": [{"formula": "(H3PO4)2·H2O", "space_group": "P2_1/c", "share_of_atoms": 0.493, "formation_energy_eV_per_atom": -1.559, "structure_is_from": "the Materials Project"}, {"formula": "ZnHPO4·H2O", "space_group": "P-1", "share_of_atoms": 0.346, "formation_energy_eV_per_atom": -1.717, "structure_is_from": "the Materials Project"}, {"formula": "Zn3(PO4)2·8H2O", "space_group": "C2/m", "share_of_atoms": 0.16, "formation_energy_eV_per_atom": -1.472, "structure_is_by_analogy": true}], "energy_above_that_mixture_meV_per_atom": -7}, "structure": {"cell": {"a": 5.217, "b": 9.894, "c": 8.601, "beta": 124.42}, "sites": [["Zn", "2a", 0, 0, 0], ["H", "4e", 0.1207, 0.222, 0.5105], ["H", "4e", 0.4063, 0.576, 0.3351], ["H", "4e", 0.4186, 0.0481, 0.7295], ["H", "4e", 0.4605, 0.6103, 0.0996], ["P", "4e", 0.0978, 0.7157, 0.838], ["O", "4e", 0.0159, 0.1678, 0.8581], ["O", "4e", 0.1348, 0.6323, 0.3631], ["O", "4e", 0.1405, 0.1668, 0.6161], ["O", "4e", 0.4145, 0.6426, 0.9764], ["O", "4e", 0.4685, 0.0363, 0.2083]], "relaxed_in": "r²SCAN+rVV10", "before_relaxation": {"source": "a calculated one from the Materials Project", "space_group": "P2_1/c", "cell": {"a": 5.203, "b": 9.961, "c": 8.586, "beta": 124.44}, "sites": [["Zn", "2a", 0, 0, 0], ["H", "4e", 0.1293, 0.2256, 0.5132], ["H", "4e", 0.4015, 0.5746, 0.3331], ["H", "4e", 0.4171, 0.0511, 0.73], ["H", "4e", 0.4531, 0.6079, 0.1002], ["P", "4e", 0.0932, 0.7166, 0.8367], ["O", "4e", 0.0187, 0.1684, 0.859], ["O", "4e", 0.1351, 0.6328, 0.3618], ["O", "4e", 0.1519, 0.1718, 0.6212], ["O", "4e", 0.4057, 0.6424, 0.977], ["O", "4e", 0.472, 0.0339, 0.2096]]}}, "notes_on_the_results": {"notes": ["Through its 6 O, Zn shares corners with 4 P. Through its 4 O, P shares corners with 2 Zn.", "The strongest bonds, judged by their lengths, form layers, and the shortest contact between those is H–O at 1.65 Å. Between atoms other than H it is O–O at 2.64 Å.", "Learned potentials relaxed some other structures of this formula and put them higher, and DFT didn't calculate them, so one may still be lower. The nearest is in space group P-1, and is estimated to lie about 30 meV per atom higher.", "The relaxed crystal is itself among the listed phases, one from the Materials Project, and the Materials Project or the COD lists a sample in its space group.", "No moments survive from a start with parallel spins.", "The band gap is indirect, from the zone-boundary point k = (0, 0.5, 0.5) to Γ. The least direct gap lies at Γ. Here k is in the reciprocal axes of the conventional cell."]}, "run_times": {"relaxation_and_ground_state": ["The learned potential PET-MAD, first guess at the structure, which DFT may not use (42 atoms): 17 s on 4 vCPUs (Intel Xeon).", "r²SCAN+rVV10 single point (42 atoms, 36 k-points, spin-polarised): 14 s on 16 vCPUs (AMD EPYC).", "r²SCAN+rVV10 relaxation, 2 runs (42 atoms): 15 s (108 k-points, 2 steps) and 25 s (36 k-points, 11 steps) on 16 vCPUs (AMD EPYC).", "r²SCAN+rVV10 single point with band energies, 2 runs (42 atoms, 36 k-points): 7 s (bands at 10 k-points) and 20 s (bands at 77 k-points) on 16 vCPUs (AMD EPYC).", "Together these used 23 vCPU-minutes."]}}